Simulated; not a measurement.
{"formula": "BiSbO4", "space_group": "C2/c", "property": "lattice thermal conductivity", "of": {"temperature_K": 600}, "method": {"name": "the phonons' Boltzmann equation with three-phonon, four-phonon and isotope scattering, and wave-like tunnelling between branches, on forces from r²SCAN", "program": "The DFT code, phono3py 4.13 and FourPhonon 1.3, with our own scripts for the force constants", "known_error": "In our test of r²SCAN near 300 K on 44 crystals that are bonded in three dimensions, it lay typically 13% above single crystals' measured values and 50% above polycrystals', and one in ten was off by a factor of 2."}, "notes": ["The conductivity is a mean over directions, for the perfect lattice as it is at 0 K, whether or not that survives to this temperature.", "The force constants were fitted to the forces in 118 randomly displaced supercells, with Born charges found by perturbation theory with r²SCAN.", "The strongest bonds set the cubic forces' share, which says little of a loosely held atom.", "The carriers' medians are weighted by the heat that each mode carries, and that of the free path needn't be the product of the other two. These medians follow whichever modes still carry the heat, so more scattering can raise them.", "Branches are counted from the lowest at each wavevector.", "The phonons' mesh has 810 wavevectors, and a listed mode's share of the heat is that of all its equivalent wavevectors together. The modes nearest Γ also stand for the longer waves that the mesh misses, so their shares, and those of the lowest frequencies, depend on the mesh. The four-phonon rates are sampled at random, so the lifetime and share of a mode that is scattered mostly that way can be far off.", "Tunnelling between branches is in the conductivity, and is left out of the shares of the heat and of the medians.", "The grains' walls are taken to scatter every phonon. The values by axis within one grain have the bulk crystal's tunnelling.", "Wavevectors q are in the reciprocal axes of the conventional cell.", "The vibrations are calculated without spin–orbit coupling, which can shift them with such heavy atoms.", "The remaining notes are on the crystal's structure and ground state.", "With spin–orbit coupling a gap in r²SCAN is usually too narrow, so it needn't be nearer the real one than the gap without."], "values": {"conductivity_W_per_m_K": 3.8, "conductivity_by_axis_W_per_m_K": {"a": 4.0, "b": 3.3, "c": 4.5}, "principal_conductivities_W_per_m_K": [3.0, 3.3, 5.0], "isotopically_pure_conductivity_W_per_m_K": 3.8, "conductivity_in_100_nm_grains_W_per_m_K": 3.0, "conductivity_by_axis_within_one_100_nm_grain_W_per_m_K": {"a": 3.1, "b": 2.5, "c": 3.5}, "frequency_below_which_heat_is_carried_in_100_nm_grains_cm-1": {"50%": 74, "90%": 289}, "percent_of_heat_by_the_lowest_three_branches_in_100_nm_grains": 50, "lattice_thermal_diffusivity_mm2_per_s": 1.3, "isochoric_heat_capacity_MJ_per_m3_K": 2.92, "heat_carriers": {"median_free_path_nm": 11, "median_speed_km_per_s": 2.3, "median_lifetime_ps": 5.6, "percent_of_heat_capacity_that_carries_half_the_heat": 1.4}, "frequency_below_which_heat_is_carried_cm-1": {"50%": 56, "90%": 248}, "percent_of_heat_by_frequency_cm-1": {"0 to 50": 46, "50 to 100": 24, "100 to 150": 11, "150 to 200": 6, "200 to 250": 4, "250 to 300": 3, "300 to 350": 2, "350 to 400": 1, "over 400": 5}, "percent_of_heat_by_branch": {"1": 21, "2": 20, "3": 21, "4": 8, "5": 6, "6": 2, "7 to 36": 23}, "modes_that_carry_the_most_heat": [{"branch": 3, "at": "q = (0, 1/9, 0)", "equivalent_wavevectors": 2, "frequency_cm-1": 36, "speed_km_per_s": 4.5, "lifetime_ps": 42, "percent_of_heat": 3.6}, {"branch": 3, "at": "q = (0, 0, 1/9)", "equivalent_wavevectors": 2, "frequency_cm-1": 32, "speed_km_per_s": 5.1, "lifetime_ps": 35, "percent_of_heat": 3.2}, {"branch": 3, "at": "q = (1/5, 0, 0)", "equivalent_wavevectors": 2, "frequency_cm-1": 30, "speed_km_per_s": 5.5, "lifetime_ps": 30, "percent_of_heat": 2.6}, {"branch": 1, "at": "q = (1/5, 1/9, 0)", "equivalent_wavevectors": 4, "frequency_cm-1": 25, "speed_km_per_s": 2.9, "lifetime_ps": 38, "percent_of_heat": 2.0}, {"branch": 2, "at": "q = (1/5, 0, −1/9)", "equivalent_wavevectors": 2, "frequency_cm-1": 25, "speed_km_per_s": 3.2, "lifetime_ps": 45, "percent_of_heat": 1.6}, {"branch": 2, "at": "q = (0, 0, 1/9)", "equivalent_wavevectors": 2, "frequency_cm-1": 24, "speed_km_per_s": 3.2, "lifetime_ps": 40, "percent_of_heat": 1.5}, {"branch": 3, "at": "q = (1/5, 0, −1/9)", "equivalent_wavevectors": 2, "frequency_cm-1": 46, "speed_km_per_s": 5.4, "lifetime_ps": 15, "percent_of_heat": 1.5}, {"branch": 1, "at": "q = (1/5, 0, −1/9)", "equivalent_wavevectors": 2, "frequency_cm-1": 23, "speed_km_per_s": 3.1, "lifetime_ps": 45, "percent_of_heat": 1.5}], "heat_capacity_weighted_anharmonic_linewidth_percent_of_frequency": 3.3, "cubic_forces_at_classical_thermal_displacements_percent_of_harmonic": 19, "four_phonon_percent_of_heat_carrying_phonons_scattering": 15, "tunnelling_percent_of_conductivity": 12}, "structure": {"cell": {"a": 12.056, "b": 4.917, "c": 5.507, "beta": 104.96}, "sites": [["Bi", "4e", 0, 0.2379, 0.25], ["Sb", "4c", 0.25, 0.25, 0], ["O", "8f", 0.0963, 0.0921, 0.9614], ["O", "8f", 0.1879, 0.4599, 0.6828]], "relaxed_in": "r²SCAN", "starting_structure": "a measured one from the Crystallography Open Database"}, "ground_state": {"method": "r²SCAN", "program": "dft", "energy_above_hull_meV_per_atom": 0, "magnetic_order": "none"}, "notes_on_the_results": {"notes": ["The direction of the lowest principal value lies 31° from the normal to b and c.", "The conductivity would be 16% higher without four-phonon scattering, and unchanged in the relaxation-time approximation.", "Our own correction for the longest sound waves, which phono3py's mesh samples poorly, gives 11% of the conductivity.", "Tunnelling isn't calculated again for the mean values without four-phonon scattering, with one isotope of each element and in grains, but is held at 0.45 W/(m K).", "By the fitted force constants, the lowest optical mode at Γ is 59 cm⁻¹, moving the atoms mostly along a, with 99% of its kinetic energy on Bi; and the lowest mode of the waves that double the cell, at the zone-boundary point q = (1, 0, 0), is 28 cm⁻¹, with 79% of its kinetic energy on Bi and 13% on Sb. Under 40 cm⁻¹ the fit can be off by tens of cm⁻¹, and can hide a weak instability.", "A separate calculation of its harmonic spectrum, by frozen waves, found no imaginary mode at its own wavevectors.", "The remaining notes are on the crystal's structure and ground state.", "Without spin–orbit coupling, a wide gap in r²SCAN of an oxide of Bi is typically within about 10% of the measured edge of absorption."]}, "run_times": {"this_property": ["Drawing of randomly displaced supercells: 1 s on 4 vCPUs (AMD EPYC).", "r²SCAN single point, 34 runs: from 7 s (60 atoms, 2×2×2 k-mesh) to 16 s (60 atoms, 6 k-points) on 16 vCPUs (AMD EPYC), summing to 6.2 min.", "r²SCAN single point, 88 runs: from 11 s (36 atoms, 2×2×2 k-mesh) to 48 s (48 atoms, 2×2×2 k-mesh) on 4 vCPUs (AMD EPYC), summing to 34 min.", "r²SCAN DFPT permittivity and Born charges with their ground state (12 atoms, 60 k-points, further k-points of its own for the field's response): 13 s on 16 vCPUs (AMD EPYC).", "phono3py and FourPhonon, phonon Boltzmann transport with three-phonon scattering and randomly sampled four-phonon processes, after a fit of force constants to given forces (12 atoms, 810 three-phonon q-points): 6.4 min on 16 vCPUs (AMD EPYC).", "Together these used 5.7 vCPU-hours."]}}